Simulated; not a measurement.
{"formula": "CaGa2O4", "space_group": "Pbcm", "property": "band gap under pressure", "method": {"name": "r²SCAN, from cells of slightly less and more volume with the shape and atoms relaxed, at 0 K", "program": "dft", "known_error": "In our tests of r²SCAN on nine mostly stiff crystals without moments, the gap's dE/d ln V was on average 1.0 eV from the measured one and its dE/dP 7 meV per GPa, though a soft crystal's error per GPa can be many times that."}, "notes": ["The remaining notes are on the crystal's structure and ground state.", "The gap in r²SCAN is typically 20 to 30% too narrow, by our tests."], "values": {"gap_slope_with_pressure_meV_per_GPa": 24.5, "gap_slope_with_log_volume_eV": -1.69, "least_direct_gap_slope_with_log_volume_eV": -1.69, "hydrostatic_bulk_modulus_GPa": 69.2}, "structure": {"cell": {"a": 3.399, "b": 10.485, "c": 9.242}, "sites": [["Ca", "4d", 0.1665, 0.1495, 0.25], ["Ga", "8e", 0.48, 0.6135, 0.5722], ["O", "4c", 0.2242, 0.25, 0], ["O", "4d", 0.3057, 0.8253, 0.25], ["O", "8e", 0.2948, 0.5476, 0.1039]], "relaxed_in": "r²SCAN", "starting_structure": "a calculated one from the Alexandria database"}, "ground_state": {"method": "r²SCAN", "program": "dft", "energy_above_hull_meV_per_atom": 77, "band_gap_eV": 3.22, "magnetic_order": "none"}, "notes_on_the_results": {"notes": ["With 2% less and more volume (steps of 0.02 in ln V), and the shape and atoms relaxed, the pressure changes by +1.40 and −1.37 GPa, which is a bulk modulus of 69.2 GPa. Each 1% of volume changes a by 0.75%, b by 0.23% and c by 0.03%.", "The r²SCAN gap changes by +32 meV when squeezed and by −36 meV when stretched, so dE/d ln V is −1.69 eV and dE/dP is 24.5 meV per GPa.", "The gap stays direct, so the least direct gap has nearly the same slope.", "The remaining notes are on the crystal's structure and ground state.", "The crystal lies 77 meV per atom above another structure of this formula, a measured one (COD 2002270) in space group Pna2_1."]}, "run_times": {"this_property": ["r²SCAN relaxation in a fixed cell, 6 runs (28 atoms, 126 k-points): from 12 s (4 steps) to 35 s (5 steps) on 16 vCPUs, summing to 2.0 min.", "r²SCAN single point with band energies, 3 runs (28 atoms, 32 k-points): from 14 s (bands at 29 k-points) to 38 s (bands at 36 k-points) on 16 vCPUs, summing to 69 s.", "Together these used 51 vCPU-minutes."]}}